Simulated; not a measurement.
{"formula": "La2GeSi3", "space_group": "Pmm2", "property": "electric field gradients and quadrupole couplings", "method": {"name": "r²SCAN", "program": "dft", "known_error": "In our tests on 74 crystals, 83 quadrupole couplings of various elements lay typically 10% from the measured ones, and within 25% four times in five, though small ones can be far off."}, "notes": ["The gradients are for atoms at rest. Vzz is the tensor's principal value of largest size. A coupling is the size of eQVzz/h, for the isotope's tabulated quadrupole moment Q (Stone, IAEA, INDC(NDS)-0833, 2021). A site's number counts its element's sites in the structure's order."], "caution": "Some of these results are doubtful; see the notes after them.", "values": {"sites": {"La1": {"Vzz_1e21_V_per_m2": 3.37, "asymmetry": 0.34, "Vzz_axis": "along c", "isotope": "139La", "quadrupole_coupling_size_MHz": 16.8, "highest_NQR_line_MHz": 3.56}, "La2": {"Vzz_1e21_V_per_m2": -3.02, "asymmetry": 0.46, "Vzz_axis": "along a", "isotope": "139La", "quadrupole_coupling_size_MHz": 15.0, "highest_NQR_line_MHz": 3.15}, "Ge": {"Vzz_1e21_V_per_m2": -10.4, "asymmetry": 0.47, "isotope": "73Ge", "quadrupole_coupling_size_MHz": 49.3, "highest_NQR_line_MHz": 8.07}, "Si1": {"Vzz_1e21_V_per_m2": -3.16, "asymmetry": 0.53}, "Si2": {"Vzz_1e21_V_per_m2": -2.42, "asymmetry": 0.51}, "Si3": {"Vzz_1e21_V_per_m2": -3.63, "asymmetry": 0.45}}}, "structure": {"cell": {"a": 4.059, "b": 4.399, "c": 7.52}, "sites": [["La", "1a", 0, 0, 0], ["La", "1c", 0.5, 0, 0.4909], ["Ge", "1b", 0, 0.5, 0.6592], ["Si", "1b", 0, 0.5, 0.3223], ["Si", "1d", 0.5, 0.5, 0.1626], ["Si", "1d", 0.5, 0.5, 0.8449]], "relaxed_in": "r²SCAN", "starting_structure": "a calculated one from the Alexandria database"}, "ground_state": {"method": "r²SCAN", "program": "dft", "energy_above_hull_meV_per_atom": 51, "magnetic_order": "none"}, "notes_on_the_results": {"notes": ["At Ge, Si1, Si2 and Si3, a coarser mesh of k-points may change the gradient by up to a quarter, or by 0.04 × 10²¹ V/m² where it is small.", "The remaining notes are on the crystal's structure and ground state.", "Another structure of this formula, one from OQMD in space group Imm2, lies 36 meV per atom below the crystal."]}, "run_times": {"this_property": ["r²SCAN single point with electric field gradients (6 atoms, 2,880 k-points): 13 s on 16 vCPUs (AMD EPYC).", "r²SCAN single point with electric field gradients (6 atoms, 1,320 k-points): 33 s on 4 vCPUs (Intel Xeon).", "Together these used 5.7 vCPU-minutes."]}}